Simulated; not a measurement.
{"material": "amorphous Hf₄₁Si₃₂Al₂₇ oxide", "nominal_atomic_percent": {"Al": 9.42, "Hf": 14.31, "O": 65.1, "Si": 11.17}, "how_its_cells_were_made": "The learned potential PET-MAD-S 1.6 cooled 6 melts of about 101 atoms (starting temperature 4200 to 4500 K) at 92 to 98 K/ps, with its pressure corrected to DFT's, to 45% of their starting temperature, and then to 300 K in a few ps. VASP, in r²SCAN+rVV10 without spin, then relaxed each glass's atoms and volume at 0 K. Springs kept the hot anions from pairing. So fast a quench leaves more disorder than a real glass has, and the composition may really crystallise or unmix.", "cell": "Number 2 of 6. One cell's values scatter about the glass's.", "atoms_in_the_cell": {"Al": 10, "Hf": 15, "O": 67, "Si": 11}, "structure": {"method": "A learned potential's quench, last relaxed in r²SCAN+rVV10 by our DFT code.", "cubic_cell_side_angstrom": 10.946, "positions_angstrom": {"Al": [[8.17, 7.44, 1.6], [9.61, 3.46, 1.68], [8.98, 1.65, 9.97], [3.41, 6.85, 5.23], [0.22, 8.06, 2.25], [4.76, 10.7, 7.74], [3.58, 0.09, 10.03], [1.9, 0.9, 7.36], [6.83, 2.05, 7.32], [0.34, 7.09, 5.29]], "Hf": [[5.21, 5.12, 7.86], [3.06, 5.36, 10.5], [6.29, 10.26, 2.31], [9.9, 8.52, 8.68], [1.66, 5.08, 2.75], [6.43, 7.96, 6.6], [8.57, 1.96, 4.44], [0.88, 2.07, 3.82], [9.69, 3.5, 6.96], [9.04, 0.16, 1.63], [4.7, 1.41, 5.18], [1.09, 6.08, 8.14], [2.34, 3.77, 6.46], [7.14, 10.43, 9.62], [7.84, 5.16, 4.13]], "O": [[4.81, 9.03, 1.78], [1.07, 5.88, 0.94], [3.45, 1.46, 0.07], [4.16, 10.34, 6.06], [0.23, 3.73, 2.52], [0.27, 0.43, 7.16], [7.28, 6.13, 5.94], [2.18, 7.15, 9.61], [9.12, 5.26, 7.77], [8.05, 8.47, 9.7], [9.14, 10.87, 10.49], [6.23, 9.61, 7.73], [1.88, 6.41, 5.99], [7.66, 0.63, 3.07], [3.8, 6.84, 0.68], [8.47, 3.53, 3.05], [6.52, 3.72, 7.69], [1.1, 0.16, 4.4], [10.16, 2.65, 9.01], [5.6, 8.37, 10.32], [3.23, 9.31, 10.59], [8.49, 7.85, 7.14], [2.81, 3.94, 1.09], [4.33, 4.24, 5.94], [0.63, 9.3, 9.54], [9.05, 10.21, 7.9], [4.32, 2.84, 3.82], [0.53, 4.42, 7.06], [7.52, 1.4, 8.99], [4.7, 6.88, 6.49], [2.99, 10.9, 8.35], [9.62, 4.77, 0.52], [8.31, 3.75, 5.57], [5.19, 10.91, 9.5], [6.01, 8.84, 4.84], [10.08, 1.37, 2.95], [1.77, 3.87, 4.51], [0.75, 6.79, 3.44], [5.17, 1.39, 7.24], [2.98, 5.08, 8.01], [1.13, 4.55, 9.68], [6.67, 1.75, 5.35], [10.41, 9.66, 2.76], [8.21, 6.71, 3.11], [6.78, 0.11, 0.61], [1.35, 8.52, 1.04], [9.78, 6.12, 5.36], [8.7, 1.59, 6.83], [1.76, 2.45, 8.27], [9.91, 7.33, 1.17], [0.15, 8.76, 5.06], [1.02, 2.27, 10.89], [0.04, 7.54, 7.3], [9.04, 2.11, 0.71], [4.77, 4.89, 9.78], [10.52, 6.69, 9.7], [3.51, 5.6, 3.86], [6.43, 6.69, 8.53], [7.91, 9.16, 1.88], [9.5, 10.81, 5.19], [2.12, 1.7, 2.32], [3.41, 8.39, 4.42], [5.96, 4.89, 3.81], [4.77, 10.83, 3.75], [10.48, 2.53, 5.31], [2.69, 1.79, 6.0], [7.27, 6.6, 0.35]], "Si": [[2.4, 2.33, 0.9], [9.67, 0.24, 6.81], [1.71, 8.53, 10.44], [4.38, 8.3, 0.45], [4.51, 9.49, 4.71], [4.55, 4.36, 4.28], [0.78, 2.99, 9.47], [10.81, 10.11, 4.33], [8.77, 6.33, 6.63], [6.85, 7.35, 9.96], [10.52, 6.04, 0.27]]}}, "density": {"method": "The volume that VASP's r²SCAN+rVV10 gave after the learned potential's quench.", "known_error": "It was 4% from the measured density (root mean square) in 45 oxide glasses and dense films.", "g_per_cm3": 5.48}, "thermal_conductivity": {"method": "Calculated by the harmonic theory of Allen and Feldman, in r²SCAN+rVV10 without spin, by our plane-wave PAW DFT code. That relaxed the cell's atoms again at its volume, to 0.003 eV/Å, and found its force constants by perturbation theory, at 500 eV and Γ. They were interpolated to 4×4×4 wavevectors, with the long-ranged forces of the Born charges. A mode's diffusivity sums its couplings to the others by the heat flux, and we gave that sum's delta function a Gaussian's standard deviation of 1.3 meV, which is four spacings of the lower half of the modes. The modes have Bose–Einstein statistics, and the structure is frozen at every temperature. Anharmonicity, the long free paths of sound waves, any electrons' heat and a film's interfaces are left out.", "known_error": "It usually reads low, and it failed its check on films. For about 55 bulk oxide glasses at room temperature, it gave a median 0.8 of the measured value, and 0.65 to 1.1 for eight in ten. About a quarter of those were measured as diffusivities, which we multiplied by our own heat capacities. For 19 oxide and nitride films the median was 0.8 too, but that range was 0.5 to 1.6, and it predicted the changes between one laboratory's films no better than assuming none. In–Zn and In–Ga–Zn oxides read 0.45 to 0.75, and no oxide of Hf or Zr could be checked. Other temperatures are nearly unchecked, and the cold values can be much lower still, as Si₃N₄'s was at 100 K.", "at_300_k_w_per_m_k": 0.67, "along_x_y_and_z_at_300_k_w_per_m_k": [0.669, 0.665, 0.677], "by_temperature_w_per_m_k": {"100 K": 0.307, "150 K": 0.436, "200 K": 0.537, "250 K": 0.613, "300 K": 0.67, "400 K": 0.746, "500 K": 0.792, "600 K": 0.82}}, "dielectric_response": {"method": "Perturbation theory in r²SCAN+rVV10 by our DFT code, on a shifted 2×2×2 mesh, with the ions' part from the harmonic modes at Γ. One soft mode can dominate that part in a cell.", "known_error": "These weren't themselves checked against measurements. In 356 oxide cells both constants were a median 2% above those of a method in VASP, whose static constant erred by about 25% against measured oxides. That one was 1.6 to 1.8 times too high for five of nine films with much La or Zr, and only 0.4 to 0.6 of the four highest measured constants, those of Nb₂O₅, SrTa₂O₆, LaLuO₃ and a bismuth borate.", "electronic_dielectric_constant": 3.15, "static_dielectric_constant": 9.38, "mean_born_charges_e": {"Al": 2.91, "Hf": 4.6, "O": -2.01, "Si": 3.31}}, "run_times": ["r²SCAN+rVV10 relaxation, perturbation theory with a field and Allen–Feldman sums in our DFT code (103 atoms): 612 s on 16 vCPUs (AMD EPYC)."]}